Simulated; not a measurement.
{"formula": "Li3YBi2Se6", "space_group": "C2/m", "property": "spin–orbit splittings at the band edges", "method": {"name": "r²SCAN with spin–orbit coupling", "program": "dft", "known_error": "In our tests on 11 semiconductors with no atom heavier than tellurium, r²SCAN's split-off energies were typically 5% under the measured ones (in Carrier and Wei, arXiv:cond-mat/0403409), while its gaps are usually too narrow, and its spin splittings have had only one test against measurement (Sakano et al., arXiv:1205.3005)."}, "notes": ["The bands, and so the gap, were made self-consistent with spin–orbit coupling, with no atom moved.", "The crystal has an inversion, which with time reversal keeps every level twofold, so no band's spins are split.", "Coordinates of k are in the reciprocal axes of the conventional cell.", "The remaining notes are on the crystal's structure and ground state.", "Without spin–orbit coupling, the gap in r²SCAN of a compound of Pb, Bi or Po can be far wider than the real one, as it is in PbTe and Bi₂Te₃.", "With spin–orbit coupling a gap in r²SCAN is usually too narrow, so it needn't be nearer the real one than the gap without."], "values": {"r²SCAN_gap_without_the_coupling_eV": 2.04, "r²SCAN_gap_with_the_coupling_eV": 1.38, "valence_top_at": "zone-boundary point k = (0, 1, 0)", "conduction_bottom_at": "near k = (0.02, 0, 0.28)", "valence_spin_splitting_meV": 0, "valence_spin_splitting_coefficient_α_eV_Å": 0, "conduction_spin_splitting_meV": 0, "conduction_spin_splitting_coefficient_α_eV_Å": 0}, "structure": {"cell": {"a": 7.114, "b": 12.345, "c": 6.974, "beta": 109.79}, "sites": [["Li", "2a", 0, 0, 0], ["Li", "4g", 0, 0.3211, 0], ["Y", "2d", 0, 0.5, 0.5], ["Bi", "4h", 0, 0.1652, 0.5], ["Se", "4i", 0.2579, 0, 0.7581], ["Se", "8j", 0.2492, 0.3366, 0.7582]], "relaxed_in": "r²SCAN", "starting_structure": "a calculated one from the Alexandria database"}, "ground_state": {"method": "r²SCAN", "program": "dft", "energy_above_hull_meV_per_atom": 4, "magnetic_order": "none"}, "notes_on_the_results": {"notes": ["Without the coupling, neither edge is a threefold level that lies clear of the other bands, so no split-off energy is given."]}, "run_times": {"this_property": ["r²SCAN+SOC single point with band energies (12 atoms, 36 k-points, with a search for the band edges over many further k-points): 20 s on 16 vCPUs (Intel Xeon)."]}}